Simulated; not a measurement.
{"formula": "ScAuGa", "space_group": "P-62m", "property": "orbital make-up of the electronic states", "method": {"name": "r²SCAN, with Löwdin's projections of the states", "program": "our DFT code", "known_error": "In our tests on 61 crystals, our DFT code and VASP agreed within 0.05 eV on a centre and 1 point on a share nine times in ten, but another choice of orbitals often changes a share by 10 to 60% of itself, and typically moves a centre by 0.1 eV, or by 0.3 for an early metal's d and 0.7 for a metal's p."}, "notes": ["Our DFT code projects the states on free atoms' orbitals, made orthogonal by Löwdin's method, and our own script averages over energy, so counts and shares are approximate.", "A shell's centre is the mean energy of the middle 80% of its filled states, over all its element's atoms, and its marks are the means around their 10% and 90% points. Its count includes its share of the bonds, so a formally empty shell has one too.", "Energies are from the Fermi level, and states are counted down to −12 eV, or −17 for Sc 3d, Ga 4s and Ga 4p. A shell may have gaps between its marks, so its centre is a mean and needn't be a level. Weight in a distant band can pull a mark far out, and the centre too.", "Densities of states are of both spins, and are converged to about 5%, except beside narrow peaks and in dips. Those at the Fermi level are averaged over about 0.1 eV, so beside a steep edge they take in its tail.", "The rest of the states lies in shells that aren't named, such as most elements' outer s, or in no orbital, as between the atoms. Most metals' empty p shells aren't projected on, so their neighbours' counts and shares take in part of that weight.", "The d shell of Sc is wide enough to take in part of the neighbours' states, so its weight in the filled states and at the Fermi level can be too high.", "These states are calculated without spin–orbit coupling, which would split Au 5d."], "caution": "The crystal's structure or ground state is in some doubt; see the notes after the results.", "values": {"filled_shells": {"Sc 3d": {"electrons_per_atom": 1.8, "centre_eV": -2.43, "lower_mark_eV": -6.5, "upper_mark_eV": -0.4}, "Au 5d": {"electrons_per_atom": 9.5, "centre_eV": -5.68, "lower_mark_eV": -6.6, "upper_mark_eV": -4.5}, "Ga 4s": {"electrons_per_atom": 1.3, "centre_eV": -6.86, "lower_mark_eV": -9.3, "upper_mark_eV": -2.5}, "Ga 4p": {"electrons_per_atom": 2.6, "centre_eV": -3.2, "lower_mark_eV": -7.0, "upper_mark_eV": -0.7}}, "states_at_the_fermi_level_per_eV_per_atom": 0.22, "mean_states_per_eV_per_atom_in_ranges_from_the_fermi_level": {"−1.5 to 0 eV": 0.48, "−0.3 to 0 eV": 0.31, "0 to 0.3 eV": 0.22, "0 to 1.5 eV": 0.64}, "shares_at_the_fermi_level_percent": {"Sc 3d": 52, "Ga 4p": 21, "Au 5d": 7, "Ga 4s": 3, "the rest": 17}, "states_at_the_fermi_level_per_eV_per_atom_of_its_element": {"Sc 3d": 0.35, "Au 5d": 0.047, "Ga 4s": 0.022, "Ga 4p": 0.14}}, "structure": {"cell": {"a": 7.295, "c": 3.554}, "sites": [["Sc", "3f", 0.393, 0, 0], ["Au", "1a", 0, 0, 0], ["Au", "2d", "1/3", "2/3", 0.5], ["Ga", "3g", 0.728, 0, 0.5]], "relaxed_in": "r²SCAN", "starting_structure": "a calculated one from the Open Quantum Materials Database"}, "ground_state": {"method": "r²SCAN", "program": "our DFT code", "energy_above_hull_meV_per_atom": 10, "magnetic_order": "none"}, "notes_on_the_results": {"notes": ["Within 1.5 eV of the Fermi level the density of states, per eV and atom and averaged over about 0.1 eV, is highest (1.13) at +1.05 eV. Within 1.5 eV of the Fermi level it is lowest (0.21) at +0.10 eV.", "The remaining notes are on the crystal's structure and ground state.", "The crystal lies 10 meV per atom above another structure of this formula, one built by analogy with a form of ScCuGa, in space group Imm2."]}, "run_times": {"this_property": ["Our DFT code, r²SCAN single point with density of states (9 atoms, 360 k-points, 2,299-point k-mesh for the density of states): 48 s on 16 vCPUs (Intel Xeon)."]}}